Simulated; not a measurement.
{"formula": "Y2Pt3GaSi4", "space_group": "P-4m2", "property": "plasma frequency and Fermi velocity", "method": {"name": "r²SCAN", "program": "The DFT code and BoltzTraP2 26.3.1", "known_error": "In our tests on 28 metals, its plasma frequencies missed the measured ones by 13% in the median and were mostly too high, most of all in the magnets Fe and FeSn, at 1.7 and 2.6 times the measured."}, "notes": ["BoltzTraP2 interpolated the bands from 312 irreducible k-points. The sums over the Fermi surface are at 300 K, without spin–orbit coupling. The plasma frequency is Drude's, unscreened. All electrons are taken to have one mean free path λ, which isn't calculated. Correlations that make electrons heavier are left out."], "structure": {"cell": {"a": 4.124, "c": 10.124}, "sites": [["Y", "2g", 0, 0.5, 0.2519], ["Pt", "1a", 0, 0, 0], ["Pt", "2g", 0, 0.5, 0.6247], ["Ga", "1b", 0.5, 0.5, 0], ["Si", "1c", 0.5, 0.5, 0.5], ["Si", "1d", 0, 0, 0.5], ["Si", "2g", 0, 0.5, 0.8586]], "relaxed_in": "r²SCAN", "starting_structure": "a calculated one from the Alexandria database"}, "values": {"plasma_frequency_eV": 4.88, "rms_fermi_velocity_1e5_m_per_s": 7.3, "resistivity_times_mean_free_path_1e-16_ohm_m2": 16.0, "lowest_plasma_frequency_eV": 2.68, "highest_plasma_frequency_eV": 5.67, "resistivity_times_mean_free_path_along_best_axis_1e-16_ohm_m2": 12.2, "resistivity_times_mean_free_path_along_worst_axis_1e-16_ohm_m2": 41.9}, "ground_state": {"method": "r²SCAN", "program": "dft", "energy_above_hull_meV_per_atom": 0, "magnetic_order": "none"}, "notes_on_the_results": {"notes": ["The plasma frequency is 5.67 eV in the ab plane and 2.68 along c, with a root mean square of 4.88. On their own k-mesh, these sums have 0.29 states per eV and atom at the Fermi level.", "The resistivity times λ is 12.2 × 10⁻¹⁶ Ω m² in the ab plane and 41.9 along c, with a harmonic mean of 16.0."]}, "run_times": {"this_property": ["r²SCAN single point with band energies (10 atoms, 256 k-points, bands at 56 k-points): 27 s on 4 vCPUs (AMD EPYC).", "r²SCAN single point with band energies, 4 runs (10 atoms, 256 k-points): from 10 s (bands at 126 k-points) to 24 s (bands at 320 k-points) on 16 vCPUs (AMD EPYC), summing to 71 s.", "BoltzTraP2, band interpolation and Boltzmann transport, 3 runs (10 atoms, 5 bands): from 6 s (56 irreducible k-points) to 8 s (126 irreducible k-points) on 4 vCPUs (AMD EPYC), summing to 20 s.", "Together these used 22 vCPU-minutes."]}}